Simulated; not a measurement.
{"formula": "Ba2SiSe2S2", "space_group": "P2_1/m", "property": "Bader charges", "method": {"name": "r²SCAN+rVV10, with Bader's analysis of the density", "program": "our DFT code", "known_error": "In our tests on over 100 crystals, our DFT code's and VASP's mean charges of an element differed by 0.01 e in the median, and by about 0.3 e at most, in perchlorates, where our DFT code's match a calculation with all the electrons."}, "notes": ["Sites are numbered by element in the order of the structure's list, and are given only where an element's atoms differ by 0.05 e or more.", "A Bader charge is not an oxidation state: in a salt it's usually smaller, and in an alloy it also counts how the atoms share the space.", "Our own script averages the atoms' charges, and gives any maximum of the density on a bond between two like atoms of a non-metal or metalloid to those atoms.", "The remaining notes are on the crystal's structure and ground state.", "The gap in r²SCAN+rVV10 is typically 20 to 30% too narrow, by our tests."], "values": {"mean_charges_e": {"Ba": 1.5, "Si": 2.49, "Se": -1.3, "S": -1.45}, "charges_of_unlike_sites_e": {"Ba1": 1.53, "Ba2": 1.47}, "mean_basin_volumes_Å3": {"Ba": 27.3, "Si": 6.5, "Se": 34.1, "S": 33.5}}, "structure": {"cell": {"a": 6.559, "b": 6.989, "c": 9.113, "beta": 109.89}, "sites": [["Ba", "2e", 0.1688, 0.25, 0.4053], ["Ba", "2e", 0.296, 0.25, 0.9637], ["Si", "2e", 0.6958, 0.25, 0.7797], ["Se", "4f", 0.476, 0.5079, 0.7128], ["S", "2e", 0.8459, 0.25, 0.029], ["S", "2e", 0.9145, 0.25, 0.6542]], "relaxed_in": "r²SCAN+rVV10", "starting_structure": "a calculated one from the Open Quantum Materials Database"}, "ground_state": {"method": "r²SCAN+rVV10", "program": "our DFT code", "energy_above_hull_meV_per_atom": 37, "magnetic_order": "none"}, "notes_on_the_results": {"notes": ["The remaining notes are on the crystal's structure and ground state.", "The crystal lies 37 meV per atom above another structure of this formula, one from OQMD in space group P2_1/m too but with its atoms arranged differently."]}, "run_times": {"this_property": ["Our DFT code, r²SCAN+rVV10 single point with Bader charges (14 atoms, 96 k-points): 15 s on 16 vCPUs (AMD EPYC)."]}}